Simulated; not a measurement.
{"formula": "GdNpRu2", "space_group": "P4/mmm", "property": "Mössbauer parameters", "of": {"nucleus": "155Gd"}, "method": {"name": "r²SCAN", "program": "dft", "known_error": "In our tests its isomer shifts missed 17 measured ones by 0.02 mm/s on average, of a range of 0.7."}, "notes": ["The parameters are for atoms at rest. Velocities are for the γ ray of 86.5 keV. The coupling is eQVzz, for the ground level's tabulated quadrupole moment Q of +1270 mb (Stone, IAEA, INDC(NDS)-0833, 2021).", "The isomer shift is against a source in SmPd₃, from the density at the nucleus by a straight line that is fitted to the measured shifts of 17 sites. Thirteen of those sites are in closely related silicides, and none is in an oxide. In our tests on three metals, Vzz was 0.4 to 1.6 times the measured one.", "Spin–orbit coupling is left out, which can move the gradients at and beside Gd and Np. In our tests it moved some heavy elements' by next to nothing, and Bi's in Bi₂Se₃ by over half.", "The gradients are those of the magnetic state, whose order, uneven filling of the orbitals or slight distortion can give a site a gradient or an asymmetry that the structure's symmetry forbids.", "The remaining notes are on the crystal's structure and ground state.", "A partly filled 5f shell has several states in r²SCAN, and a calculation can end in one that is up to 0.1 eV per atom above the lowest, with another gap and another ranking of the magnetic orders. In our tests, r²SCAN's volumes for metals with moments on uranium, plutonium or americium ran from 6% too small to 15% too large.", "The ground state's moments on neptunium are the spins alone, without the orbital moments that spin–orbit coupling brings. The real moments on neptunium, and their order, may be quite different, and in many such metals they vanish.", "DFT can miss strong correlation in the 5f bands of neptunium, so the real states at the Fermi level may be quite different.", "r²SCAN can give a metal moments that are too large, or that the real one lacks, and can choose the wrong order."], "caution": "The crystal's structure or ground state is in some doubt; see the notes after the results.", "structure": {"cell": {"a": 3.367, "c": 6.959}, "sites": [["Gd", "1a", 0, 0, 0], ["Np", "1b", 0, 0, 0.5], ["Ru", "2h", 0.5, 0.5, 0.2777]], "relaxed_in": "r²SCAN", "starting_structure": "a calculated one from the Open Quantum Materials Database"}, "values": {"sites": {"Gd": {"isomer_shift_mm_per_s": 0.05, "quadrupole_coupling_mm_per_s": -1.67, "Vzz_1e21_V_per_m2": -3.8, "asymmetry": 0, "Vzz_axis": "along c"}}}, "ground_state": {"method": "r²SCAN", "program": "dft", "energy_above_hull_meV_per_atom": 73, "magnetic_order": "ferrimagnetic"}, "notes_on_the_results": {"notes": ["No hyperfine field is given, since in our tests at Eu and Gd its contact part was 3 to 8 times the whole measured field.", "The remaining notes are on the crystal's structure and ground state.", "Learned potentials relaxed some other structures of this formula and put them higher, and DFT didn't calculate them, so one may still be lower."]}, "run_times": {"this_property": ["r²SCAN single point with electric field gradients, 2 runs (4 atoms, spin-polarised): 2.1 min (5,054 k-points) and 4.6 min (12,672 k-points) on 16 vCPUs (Intel Xeon)."]}}